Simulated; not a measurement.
{"formula": "C18H13NO4", "space_group": "P-1", "property": "band gap", "method": {"name": "HSE06, without phonons or spin–orbit coupling, but for the values that name the coupling", "program": "dft", "known_error": ""}, "notes": ["Coordinates of k are in the reciprocal axes of the conventional cell."], "structure": {"cell": {"a": 7.185, "b": 9.555, "c": 10.394, "alpha": 73.98, "beta": 83.62, "gamma": 75.84}, "sites": [["C", "2i", 0.0145, 0.0536, 0.1681], ["C", "2i", 0.0526, 0.821, 0.9328], ["C", "2i", 0.0701, 0.6119, 0.0886], ["C", "2i", 0.1004, 0.0498, 0.7928], ["C", "2i", 0.2027, 0.789, 0.5433], ["C", "2i", 0.2241, 0.7958, 0.9964], ["C", "2i", 0.2317, 0.6576, 0.0982], ["C", "2i", 0.2289, 0.6284, 0.5466], ["C", "2i", 0.275, 0.0271, 0.8521], ["C", "2i", 0.2653, 0.3109, 0.5089], ["C", "2i", 0.2983, 0.4376, 0.4137], ["C", "2i", 0.2959, 0.1793, 0.4681], ["C", "2i", 0.3386, 0.9006, 0.9542], ["C", "2i", 0.3466, 0.6746, 0.3056], ["C", "2i", 0.3569, 0.4332, 0.2821], ["C", "2i", 0.3552, 0.1741, 0.3371], ["C", "2i", 0.3823, 0.5837, 0.1987], ["C", "2i", 0.3838, 0.3031, 0.242], ["H", "2i", 0.0166, 0.5153, 0.144], ["H", "2i", 0.0512, 0.1521, 0.7165], ["H", "2i", 0.1517, 0.0348, 0.2107], ["H", "2i", 0.116, 0.8627, 0.4609], ["H", "2i", 0.1362, 0.8039, 0.6394], ["H", "2i", 0.2225, 0.3132, 0.6112], ["H", "2i", 0.2756, 0.0785, 0.5422], ["H", "2i", 0.3424, 0.8187, 0.5282], ["H", "2i", 0.3606, 0.1106, 0.8186], ["H", "2i", 0.3391, 0.4628, 0.8032], ["H", "2i", 0.3826, 0.069, 0.3098], ["H", "2i", 0.4272, 0.3031, 0.1388], ["H", "2i", 0.4728, 0.8829, 1.001], ["O", "2i", 0.0409, 0.2917, 0.0113], ["O", "2i", 0.2042, 0.5337, 0.6497], ["O", "2i", 0.3708, 0.7987, 0.2892], ["O", "2i", 0.4368, 0.4134, 0.8689], ["N", "2i", 0.283, 0.5848, 0.4277]], "relaxed_in": "r²SCAN+rVV10", "starting_structure": "a measured one from the Crystallography Open Database"}, "values": {"band_gap_eV": 3.65, "gap_type": "indirect", "valence_top_at": "zone-boundary point k = (0.5, 0, 0.5)", "conduction_bottom_at": "Γ", "least_direct_gap_eV": 3.69, "least_direct_gap_at": "Γ", "band_gap_with_spin_orbit_eV": 3.65}, "ground_state": {"method": "r²SCAN+rVV10", "program": "dft", "energy_above_hull_meV_per_atom": 229, "band_gap_eV": 2.85, "magnetic_order": "none"}, "notes_on_the_results": {"notes": ["Spin–orbit coupling doesn't change the gap in r²SCAN on this structure, and so is taken not to change HSE06's.", "The remaining notes are on the crystal's structure and ground state.", "Its volume ends 8% smaller than in the measured structure from which it began. The calculation leaves out thermal and zero-point expansion."]}, "run_times": {"this_property": ["HSE06 single point with band energies (72 atoms, 18 k-points, bands at 6 k-points): 43 s on 32 vCPUs (Intel Xeon).", "r²SCAN single point, 2 runs (72 atoms): 13 s (18 k-points) and 21 s (72 k-points) on 16 vCPUs.", "r²SCAN single point with band energies, 2 runs (72 atoms, 18 k-points): 17 s (bands at 22 k-points) and 47 s (bands at 95 k-points) on 16 vCPUs (Intel Xeon).", "r²SCAN+SOC single point with band energies (72 atoms, 18 k-points, with a search for the band edges over many further k-points): 60 s on 16 vCPUs (Intel Xeon).", "Together these used 65 vCPU-minutes.", "Of these, the runs added for a study of the band edges with spin–orbit coupling (methods run: r²SCAN, r²SCAN+SOC) used 42 vCPU-minutes.", "A calculation may also rest on runs that weren't added for it."]}}